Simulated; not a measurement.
{"molecule": "AlCl(NEt2)", "what": "The cross section and rate for the ionisation of chloro(diethylamido)aluminium by electrons, with its polarisability, in the gas", "formula": "C4H10AlClN", "ligands": {"NEt2": "diethylamido"}, "about": "Each species is calculated as one molecule in vacuum, in its lowest form found. Molecules are chosen to fill series, and some have never been made.", "series": ["The ions of MCl(NEt2), in the gas", "The ions of Al(NEt2)X, in the gas", "The ions of AlClX, in the gas", "The ions of AlClₙ(NEt2), in the gas", "The ions of AlCl₂₋ₙ(NEt2)ₙ, in the gas"], "method": {"structure": "The lowest form found of the neutral, a doublet, from starts that the learned potential OrbMol-v2 proposed. It was relaxed in ωB97X-D3(BJ), in PySCF.", "cross_section": "The binary-encounter-Bethe (BEB) model of Kim and Rudd (Phys. Rev. A 50, 3954), a formula with no fitted constant, on the binding and kinetic energies of Hartree–Fock orbitals from PySCF 2.15.1. Those are in def2-TZVP. The level with the largest share (96%) of the orbital that ωB97X-D3(BJ)'s ion lacks is moved to ωB97M-V's vertical ionisation energy, as is any that lies above that, and the others keep Hartree–Fock's energies, which are often too deep. The rates depend strongly on those levels, so they're rougher than the peak. It's the total over all the ions that a collision gives, but leaves out excitation followed by autoionisation. Orbitals of like energies are listed together. Atoms beyond Ne have that basis uncontracted, and SBKJC core potentials, after Huo and Kim (Chem. Phys. Lett. 319, 576). Ionisation from those cores is left out.", "on_G₀W₀'s_levels": "The same sum, on ωB97X-D3(BJ)'s orbitals in that basis, with their binding energies from PySCF's G₀W₀ (density-fitted, by analytic continuation), and with no level moved. Each estimates a band of the photoelectron spectrum, without spin–orbit coupling, though beyond about 20 eV a real band often breaks up into satellites. Levels that DFT puts deeper than 40 eV only keep DFT's energies, and are marked so. A level's make-up is Löwdin's, in the free atoms' orbitals. Each spin has levels of its own, which only roughly stand for the ion's multiplets.", "dipole_and_polarisability": "ωB97M-V without its VV10 term, in PySCF, with all electrons in x2c-TZVPPall and diffuse functions. The polarisability is the electronic part alone, from the dipole in small static fields."}, "checks_against_measurements": ["On 13 measured peak cross sections of main-group molecules (etchants, CO2 and halides of Si, Ga, Ge and Sn), BEB on Hartree–Fock's levels is off by a mean of 1.54 Å² (20.6%), and it misses the limits that were set beforehand (20% in values, 50% in their differences, and 85% of those with the right sign). Its mean signed error is -9.8%, and its largest is 3.71 Å². Its differences between related molecules are 38% off, and 10 of the 11 that are clearly not zero have the right sign. On those 13, BEB on G₀W₀'s levels is off by 22.7%, and misses the limits too. On 7 more (alcohols, oxides of nitrogen and C2H2), which are too few to judge, the two are off by 12.5% and 20.6%, or 16.1% and 19.5% with a rough value for SiMe4.", "The rates, and the cross sections away from the peak, aren't checked.", "On 240 measured photoelectron bands up to 20 eV, of 50 small closed-shell molecules with no metal (matched in order), G₀W₀ is off by a mean of 0.24 eV (1.6%) and at most 1.0 eV, which passes the limit of 3% that was set beforehand. On 58 measured first bands of closed shells, many with heavy atoms, G₀W₀ is off by a mean of 0.15 eV (1.3%) and at most 0.5 eV, which passes the limit of 3% that was set beforehand. Radicals' aren't checked.", "On 16 measured polarisabilities (of hydrides, halides, three metallocenes and OsO4), ωB97M-V is off by a mean of 0.31 Å³ (3.6%), which passes the limit of 6% that was set beforehand, as do its trends. It had no case like this one, so this counts as unchecked."], "vertical_ionisation_energy_eV": {"ωB97M-V": 7.66, "PBE0-D3(BJ)": 7.83, "r²SCAN-D4": 7.83, "B2GP-PLYP-D3(BJ)": 7.74, "CCSD(T)": 7.77}, "Hartree–Fock_orbitals_[binding_eV,kinetic_eV,electrons]": [[8.6, 15.7, 1, "moved to the ionisation energy"], [9.6, 39.3, 2], [12.3, 23.5, 3], [12.4, 21.9, 1], [12.7, 31.8, 2], [13.2, 34.7, 2], [13.5, 31.5, 2], [14.0, 27.8, 3], [14.6, 29.0, 3], [15.0, 27.5, 2], [15.6, 27.9, 2], [17.0, 28.4, 2], [17.4, 27.1, 4], [21.7, 35.0, 2], [23.1, 35.8, 2], [26.2, 38.7, 2], [28.0, 35.9, 2], [28.9, 14.4, 2], [32.4, 44.9, 2], [305.8, 435.9, 8], [422.7, 601.9, 2]], "BEB_cross_section_Å²": {"8 eV": 0.0616, "10 eV": 0.489, "12 eV": 1.08, "15 eV": 2.83, "20 eV": 7.05, "30 eV": 13.0, "50 eV": 17.9, "70 eV": 18.8, "100 eV": 18.1, "200 eV": 14.1, "500 eV": 8.17, "1000 eV": 4.92}, "its_peak": {"eV": 71, "Å²": 18.8}, "BEB_rate_coefficient_for_Maxwellian_electrons_m³_per_s": {"kT = 2 eV": {"value": 6.9e-16, "with_the_methods'_highest_and_lowest_ionisation_energies": [6.4e-16, 6.9e-16]}, "kT = 3 eV": {"value": 4.5e-15, "with_the_methods'_highest_and_lowest_ionisation_energies": [4.3e-15, 4.5e-15]}, "kT = 5 eV": {"value": 2.7e-14, "with_the_methods'_highest_and_lowest_ionisation_energies": [2.6e-14, 2.7e-14]}, "kT = 10 eV": {"value": 1.3e-13, "with_the_methods'_highest_and_lowest_ionisation_energies": [1.3e-13, 1.3e-13]}}, "on_G₀W₀'s_levels": {"G₀W₀_levels_[binding_eV,kinetic_eV,electrons,make-up]": [[8.2, 16.9, 1, "40% Al 3s, 33% Al 3p"], [8.7, 39.9, 2, "66% N 2p"], [11.6, 24.4, 3, "79% Cl 3p"], [11.8, 22.2, 1, "90% Cl 3p"], [11.8, 31.4, 1, "30% Cl 3p, 22% C 2p"], [12.0, 30.9, 1, "27% C 2p, 25% H 1s"], [12.4, 34.8, 2, "49% C 2p, 23% H 1s"], [12.8, 32.3, 2, "55% C 2p, 36% H 1s"], [13.3, 28.8, 3, "45% C 2p, 28% H 1s"], [13.7, 30.0, 3, "53% C 2p, 24% H 1s"], [14.1, 27.3, 2, "46% C 2p, 22% H 1s"], [14.6, 28.1, 2, "50% C 2p, 22% H 1s"], [15.9, 28.2, 3, "57% C 2p, 22% H 1s"], [16.1, 27.8, 3, "54% C 2p, 20% H 1s"], [19.4, 35.6, 2, "28% H 1s, 26% C 2p"], [20.7, 36.8, 2, "36% C 2s, 32% H 1s"], [23.0, 39.8, 2, "43% C 2s, 27% H 1s"], [24.5, 14.5, 2, "84% Cl 3s"], [24.5, 36.9, 2, "57% C 2s, 25% H 1s"], [27.5, 45.4, 2, "40% N 2s, 30% C 2s"], [279.9, 435.5, 8, "99% C 1s", "DFT's"], [391.7, 601.4, 2, "100% N 1s", "DFT's"]], "BEB_cross_section_Å²": {"10 eV": 0.489, "12 eV": 1.17, "15 eV": 3.57, "20 eV": 8.41, "30 eV": 15.1, "50 eV": 20.2, "70 eV": 20.9, "100 eV": 20.0, "200 eV": 15.5, "500 eV": 8.92, "1000 eV": 5.36}, "its_peak": {"eV": 68, "Å²": 20.9}, "BEB_rate_coefficient_for_Maxwellian_electrons_m³_per_s": {"kT = 2 eV": 7.4e-16, "kT = 3 eV": 5.2e-15, "kT = 5 eV": 3.1e-14, "kT = 10 eV": 1.5e-13}, "agreement": "Its first level, at 8.16 eV, is 6% above ωB97M-V's vertical ionisation energy. Its peak is 12% above that on Hartree–Fock's levels, and its rate at kT = 3 eV is 15% above theirs."}, "in_ωB97M-V": {"dipole_moment_D": 2.73, "mean_polarisability_Å³": 15.9}, "atoms_in_ωB97X-D3(BJ)_Å": "Al 0.000 0.000 0.000; Cl 0.924 -0.495 1.847; C -0.423 3.491 1.331; C 0.595 2.735 0.478; N -0.005 1.735 -0.411; C -0.614 2.318 -1.601; C -1.222 1.278 -2.531; H -1.164 4.021 0.713; H -0.965 2.793 1.989; H 0.080 4.239 1.966; H 1.315 2.234 1.143; H 1.180 3.449 -0.132; H -1.399 3.042 -1.315; H 0.151 2.897 -2.155; H -1.655 1.759 -3.421; H -2.028 0.714 -2.031; H -0.463 0.555 -2.876", "run_times": ["ωB97X-D3(BJ) relaxations of a neutral species, with its vibrations, and its single points in four functionals and with spin–orbit coupling, and its ions at that structure, its Hartree–Fock orbitals and its dipole in small fields, in PySCF (17 atoms): 1,253 s on 8 vCPUs (AMD EPYC).", "ωB97X-D3(BJ) single points of a neutral and its cation, with the neutral's Hartree–Fock orbitals and G0W0 levels, in PySCF (17 atoms): 204 s on 8 vCPUs (AMD EPYC)."]}